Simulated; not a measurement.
{"formula": "Li4SeO5", "space_group": "C2/c", "property": "point defect", "of": {"defect": "Mg on Li's site", "site": ["Li", "8f", 0.1984, 0.3354, 0.1464]}, "method": {"name": "HSE06 supercell at one k-point, with the atoms held where r²SCAN left them after a search in PBEsol, and corrected for its size", "program": "VASP 6.6.1, with our DFT code for the band gap and the permittivities, and pydefect 0.10.1 for the correction"}, "notes": ["Charges from +1 to −1 were calculated, in a supercell of 80 atoms whose images lie 9.7 Å apart. There, at one mean-value k-point, away from Γ, VASP relaxed twelve defect structures with PBEsol, and then, with r²SCAN, the best at each charge that the defect held. A relaxation stops, often at its first step in the second functional, once it is predicted to gain under 4 meV more in the first or 8 meV in the second, and that gain is counted. One that runs out of steps may have up to 50 meV left. The size correction (after Kumagai and Oba) uses a static permittivity of 5.8 to 12.8 by axis. Of two sites it is on the one that is lowest at a charge of +1, by 0.03 eV in PBEsol. Its other charges were started only there, and on another site its levels may differ.", "This Mg has its usual valence at a charge of +1, so at −1 the last electrons may be trapped on the host's atoms beside it, or lie in its own 3s shell. Only the nearest neighbours are listed, so longer bonds may be left out.", "The remaining notes are on the crystal's structure and ground state.", "The gap in r²SCAN is typically 20 to 30% too narrow, by our tests."], "caution": "Some of these results are doubtful; see the notes after them.", "structure": {"cell": {"a": 8.692, "b": 5.725, "c": 7.797, "beta": 98.22}, "sites": [["Li", "8f", 0.1063, 0.1717, 0.4432], ["Li", "8f", 0.1984, 0.3354, 0.1464], ["Se", "4e", 0, 0.6714, 0.25], ["O", "4e", 0, 0.3711, 0.25], ["O", "8f", 0.0889, 0.1785, 0.9265], ["O", "8f", 0.178, 0.3288, 0.6596]], "relaxed_in": "r²SCAN", "starting_structure": "a calculated one from the Materials Project"}, "values": {"host_band_gap_eV": 4.81, "stable_charges": [1, -1], "further_charges_may_be_stable": true, "transition_levels": [{"charges": "+1/-1", "above_valence_band_eV": 3.6, "below_conduction_band_eV": 1.21}]}, "ground_state": {"method": "r²SCAN", "program": "our DFT code", "energy_above_hull_meV_per_atom": 0, "magnetic_order": "none"}, "notes_on_the_results": {"notes": ["VASP then ran HSE06 on three of the defect's structures and on the perfect cell, with the atoms held. Those are the states that were stable in r²SCAN or might become so, and the hybrid hasn't tested any other charge. The valence-band top is the perfect cell's highest level, moved by r²SCAN's step from its k-point to the true top, and the gap of 4.8 eV is HSE06's by our DFT code.", "As the Fermi level rises through the gap, the defect's charge goes from +1 to −1. (+1/−1) lies 3.60 eV above the valence-band top and 1.21 eV below the conduction-band bottom. It takes more than one electron at once, but there the charge 0 lies 0.09 eV higher, so near that a negative U isn't shown.", "Counting from the valence-band top, the study from r²SCAN's energies, in the same gap, has (+1/0) at 3.44 eV; (0/−1) at 3.51 eV.", "At a charge of +1, it has 5 O at 1.96 to 2.02 Å, where Li had 5 O at 1.93 to 2.05 Å. At a charge of −1, it has 5 O at 1.90 to 2.14 Å, where Li had 5 O at 1.93 to 2.05 Å, and one O atom has moved 0.8 Å off its site.", "At a charge of −1, HSE06 leaves a force of 0.7 eV/Å, net of any in the perfect cell, on an atom, so that state might gain up to some tenths of an eV by relaxing.", "HSE06 often makes so wide a gap too narrow, by a few tenths of an eV or, in the widest, by over 2 eV, so levels may lie further from one edge or both than is given, and one just inside the true gap may be missed.", "The remaining notes are on the crystal's structure and ground state.", "Learned potentials relaxed some other structures of this formula and put them higher, and DFT didn't calculate them, so one may still be lower."], "on_the_method": {"known_error": "Twenty donors' levels were 0.13 eV from measured ones on average, but the eight deeper than 0.1 eV were 0.3 off and the worst 1.2."}}, "run_times": {"this_property": ["Our DFT code, r²SCAN single point (20 atoms, 48 k-points): 14 s on 4 vCPUs (Intel Xeon Platinum 8175M).", "Our DFT code, HSE06 single point with band energies (20 atoms, 30 k-points, bands at 2 k-points): 23 s on 16 vCPUs (AMD EPYC).", "Our DFT code, r²SCAN single point with band energies (20 atoms, 108 k-points, bands at 4 k-points): 7 s on 4 vCPUs (AMD EPYC).", "Our DFT code, r²SCAN DFPT Γ-point phonons, permittivity and Born charges with their ground state (20 atoms, 48 k-points, further k-points of its own for the field's response): 25 s on 16 vCPUs (AMD EPYC).", "pydefect, finite-size charge corrections, 13 runs: 2 to 3 s each on 4 vCPUs (AMD EPYC), summing to 33 s.", "Its runs, timed or not, include those on the perfect crystal, and the semilocal search for the defect's structures."]}}